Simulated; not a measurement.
{"formula": "K2Na2IO6", "space_group": "C2/m", "property": "effective masses", "method": {"name": "r²SCAN without spin–orbit coupling or phonons, as the bare bands' conductivity masses, averaged over each edge's carriers at 300 K", "program": "The DFT code and BoltzTraP2 26.3.1"}, "notes": ["A carrier's mass is the harmonic mean over directions.", "The distance to the next band is the least at one k-point, among the states within 0.1 eV of the edge.", "A density-of-states mass is that of one band with both spins which would hold as many carriers.", "The moments are held in their order, which a real crystal may have lost at 300 K. Another order, even of nearly the same energy, can halve or double a heavy mass.", "Values are capped at 50 mₑ. A heavier mass is only rough, and the interpolation's noise can make it far too light.", "Coordinates of k are in the reciprocal axes of the conventional cell.", "The remaining notes are on the crystal's structure and ground state.", "r²SCAN can choose the wrong magnetic order, or give one to a crystal that really has none."], "caution": "Some of these results are doubtful; see the notes after them.", "structure": {"cell": {"a": 5.973, "b": 9.734, "c": 6.426, "beta": 111.51}, "sites": [["K", "4g", 0, 0.1838, 0], ["Na", "4h", 0, 0.3452, 0.5], ["I", "2c", 0, 0, 0.5], ["O", "4i", 0.1895, 0, 0.324], ["O", "8j", 0.1985, 0.1385, 0.6819]], "relaxed_in": "r²SCAN", "starting_structure": "a calculated one from the Alexandria database"}, "values": {"electron_mass_mₑ": 15, "electron_masses_by_direction_mₑ": {"at 4° from [101]": 8.3, "along b": 16, "along [10−1]": "over 50"}, "electron_density_of_states_mass_mₑ": 8.4, "effective_density_of_conduction_states_at_300_K_per_cm3": 6.1e+20, "conduction_bottom_at": "zone-boundary point k = (0, 0, 0.5)", "distance_to_the_next_conduction_band_of_its_spin_eV": 3.24, "distance_to_the_conduction_bottom_of_the_other_spin_eV": 3.23, "hole_mass_mₑ": 19, "hole_masses_by_direction_mₑ": {"at 13° from [10−1]": 13, "along b": 20, "at 9° from [101]": 31}, "hole_density_of_states_mass_mₑ": 15, "effective_density_of_valence_states_at_300_K_per_cm3": 1.5e+21, "valence_top_at": "near k = (0.28, 1, 0.06)", "distance_to_the_next_valence_band_of_its_spin_eV": 0.0, "distance_to_the_valence_top_of_the_other_spin_eV": 0.11}, "ground_state": {"method": "r²SCAN", "program": "dft", "energy_above_hull_meV_per_atom": 80, "magnetic_order": "ferromagnetic", "kind_of_order_is_decided_in_this_method": false}, "notes_on_the_results": {"notes": ["Electrons, whose edge lies at the zone-boundary point k = (0, 0, 0.5): 8.27 mₑ at 4° from [101], 15.5 along b and 56 along [10−1], with a harmonic mean of 14.7. Their density-of-states mass, that of one band with both spins which would hold as many carriers as all their valleys do, is 8.42 mₑ. At the edge's own wavevector, the next band of its spin lies 4.09 eV higher. Among the states within 0.1 eV of the edge, that vertical distance falls to about 3.24 eV. The other spin's edge lies about 3.23 eV higher.", "HSE06 puts the valence top at zone-boundary point k = (0.5, 0.5, −0.5), so the holes' masses may differ from these.", "The gap of these bands, 0.14 eV, is well under HSE06's, 1.16, so their edges may be other states than the real ones, or have other shapes.", "The remaining notes are on the crystal's structure and ground state.", "The magnetic order is undecided, since the lowest states are too close to rank with confidence.", "The gap depends on the order: in r²SCAN and on the same k-points, another state, with opposed spins and no net moment, has a gap that is 0.06 eV wider.", "In r²SCAN, a gap as narrow as this crystal's is often half the real one, or less."], "on_the_method": {"known_error": "We have no test on magnets or on bands as narrow as its electrons' and holes', whose masses depend strongly on the functional, and whose real carriers often hop as small polarons."}}, "run_times": {"this_property": ["r²SCAN single point with band energies, 4 runs (11 atoms, 294 k-points, spin-polarised): from 31 s (bands at 301 k-points) to 39 s (bands at 320 k-points) on 16 vCPUs (Intel Xeon), summing to 2.3 min.", "BoltzTraP2, band interpolation and Boltzmann transport (11 atoms, 5 bands, 349 irreducible k-points): 6 s on 4 vCPUs (AMD EPYC).", "Together these used 37 vCPU-minutes."]}}